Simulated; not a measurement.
{"formula": "Sr2CuWO6", "space_group": "I4/mmm", "property": "electric field gradients and quadrupole couplings", "method": {"name": "r²SCAN+U (U = 3 eV on Cu and 3 eV on W)", "program": "dft", "known_error": "In our tests on 74 crystals, none a known magnet or with a U, 83 quadrupole couplings lay typically 10% from the measured ones, but small ones can be far off, and in four salts with nearly degenerate d orbitals Fe's Mössbauer splittings were mostly 1.6 to 3 times too large."}, "notes": ["The gradients are for atoms at rest. Vzz is the tensor's principal value of largest size. A coupling is the size of eQVzz/h, for the isotope's tabulated quadrupole moment Q (Stone, IAEA, INDC(NDS)-0833, 2021). A site's number counts its element's sites in the structure's order.", "Spin–orbit coupling is left out, which can move the gradients at and beside W. In our tests it moved some heavy elements' by next to nothing, and Bi's in Bi₂Se₃ by over half.", "We haven't compared a gradient at W with measurement, so the known error doesn't cover it.", "The gradients are those of the magnetic state, whose order, uneven filling of the orbitals or slight distortion can give a site a gradient or an asymmetry that the structure's symmetry forbids. Where it makes a site's atoms differ, the largest is given. An NQR line leaves out the hyperfine field of that order, which would split it.", "The remaining notes are on the crystal's structure and ground state.", "In our tests on ten oxides and oxychlorides of divalent Cu, the gap in r²SCAN with a U missed measured ones by 0.4 eV on average, and was from 1.0 too narrow to 0.4 too wide.", "r²SCAN+U can choose the wrong magnetic order, or give one to a crystal that really has none.", "With a U, an order of the d orbitals can distort a crystal far more than it really does."], "caution": "The crystal's structure or ground state is in some doubt; see the notes after the results.", "values": {"sites": {"Sr": {"Vzz_1e21_V_per_m2": 0.81, "asymmetry": 0.0, "isotope": "87Sr", "quadrupole_coupling_size_MHz": 5.96, "highest_NQR_line_MHz": 0.993}, "Cu": {"Vzz_1e21_V_per_m2": -21.8, "asymmetry": 0.0, "Vzz_axis": "along c", "isotope": "63Cu", "quadrupole_coupling_size_MHz": 116, "highest_NQR_line_MHz": 58.1}, "W": {"Vzz_1e21_V_per_m2": -8.49, "asymmetry": 0.04}, "O1": {"Vzz_1e21_V_per_m2": 0.61, "asymmetry": 0.0, "isotope": "17O", "quadrupole_coupling_size_MHz": 0.377, "highest_NQR_line_MHz": 0.113}, "O2": {"Vzz_1e21_V_per_m2": 4.19, "asymmetry": 0.23, "isotope": "17O", "quadrupole_coupling_size_MHz": 2.59, "highest_NQR_line_MHz": 0.77}}}, "structure": {"cell": {"a": 5.471, "c": 8.362}, "sites": [["Sr", "4d", 0, 0.5, 0.25], ["Cu", "2a", 0, 0, 0], ["W", "2b", 0, 0, 0.5], ["O", "4e", 0, 0, 0.2715], ["O", "8h", 0.2532, 0.2532, 0]], "relaxed_in": "r²SCAN+U (U = 3 eV on Cu and 3 eV on W)", "starting_structure": "a calculated one from the Materials Project"}, "ground_state": {"method": "r²SCAN+U", "program": "dft", "energy_above_hull_meV_per_atom": 24, "magnetic_order": "antiferromagnetic"}, "notes_on_the_results": {"notes": ["By Löwdin's projections, Cu's d orbitals hold 9.22 electrons, and dxy + dx²−y² − (dxz + dyz)/2 − dz² is −0.70, with z along the axis of Vzz. These counts move charge from anions to cations, so they compare only between sites with like neighbours, and to about 0.03 electron. A positive imbalance makes Vzz more positive, but uneven p orbitals, which aren't counted, often outweigh it.", "The remaining notes are on the crystal's structure and ground state.", "The crystal's relaxation began in space group Fm-3m with 10 atoms in the primitive cell, and didn't keep that symmetry.", "Another structure of this formula, a measured one (COD 1533206) in space group I4/m, lies 13 meV per atom below the crystal.", "The electrons with a U may settle in several states, and this is the lowest that a search found in this cell."]}, "run_times": {"this_property": ["r²SCAN+U single point with electric field gradients (20 atoms, 256 k-points, spin-polarised): 55 s on 16 vCPUs (Intel Xeon).", "r²SCAN+U single point (20 atoms, 256 k-points, spin-polarised): 71 s on 16 vCPUs (Intel Xeon).", "Together these used 34 vCPU-minutes."]}}